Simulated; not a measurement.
{"formula": "NbS2Cl2", "space_group": "C2/m", "property": "the gap in a hybrid made for molecules, with unscreened exchange at long range", "method": {"name": "a long-range corrected hybrid, starting from the crystal as relaxed in r²SCAN+rVV10", "program": "dft", "settings": {"hybrid": "CAM-B3LYP"}, "run_in": "CAM-B3LYP", "as_run": ["The DFT code calculated the crystal as relaxed in r²SCAN+rVV10, with no atom moved, in CAM-B3LYP, which has 19% exact exchange at short range and 65% at long range, with parameters fitted to molecules."], "in_general": "CAM-B3LYP (Yanai et al., 2004) and LC-ωPBE (Vydrov and Scuseria, 2006) lack a crystal's screening. Spin–orbit coupling and zero-point motion are left out. Allowing for those, in our tests CAM-B3LYP's gaps were 1 to 3 eV too wide in semiconductors and main-group oxides, and LC-ωPBE's 4 to 5, reaching 5 and 7 with partly filled d shells. CAM-B3LYP was within about 1 eV in alkali halides and alkaline-earth fluorides. The DFT code gives the levels and the moments. Our own scripts find the band edges, taking levels between the k-mesh's points from a like hybrid of shorter range."}, "notes": ["The DFT code calculated the crystal as relaxed in r²SCAN+rVV10, with no atom moved, in CAM-B3LYP, which has 19% exact exchange at short range and 65% at long range, with parameters fitted to molecules."], "structure": {"cell": {"a": 6.258, "b": 11.107, "c": 6.666, "beta": 110.84}, "sites": [["Nb", "4g", 0, 0.129, 0], ["S", "4i", 0.1513, 0, 0.326], ["S", "4i", 0.3448, 0, 0.1413], ["Cl", "8j", 0.2235, 0.2075, 0.769]], "relaxed_in": "r²SCAN+rVV10", "starting_structure": "a measured one from the Crystallography Open Database"}, "values": {"band_gap_by_CAM-B3LYP_in_eV": 5.35}, "notes_on_the_results": {"notes": ["Band gap (CAM-B3LYP): 5.35 eV, direct, at the zone-boundary point k = (0, 1, 0.5). r²SCAN+rVV10's own gap is 1.64 eV, and direct. Here k is in the reciprocal axes of the conventional cell."]}, "run_times": {"this_calculation": ["CAM-B3LYP single point (10 atoms, 45 k-points): 31 s on 16 vCPUs (AMD EPYC).", "The DFT code, double-range-separated hybrid single point with band energies (10 atoms, 45 k-points, bands at 5 k-points): 39 s on 16 vCPUs (AMD EPYC).", "Together these used 19 vCPU-minutes."]}}